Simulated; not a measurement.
{"formula": "Ti2Ta2C3", "space_group": "C2/m", "property": "barrier to an atom's migration", "of": {"atom": "C", "mechanism": "vacancy", "path": "the easiest that leads in all three directions"}, "method": {"name": "r²SCAN in a supercell, on paths from nudged elastic bands in the learned potential PET-MAD", "program": "The DFT code, with UPET 0.3.1 and ASE 3.30 for the paths", "known_error": ""}, "notes": ["The barrier is the least energy, above the lowest form of one isolated vacancy, at which the hops that were found join into one network in three directions. The energy to make the vacancy, its binding to other defects, and zero-point motion are left out.", "The supercell has 63 atoms and repeats every 9.4 Å, with the crystal's lattice held. The vacancy is neutral, since the crystal is a metal.", "The potential's own figures come from structures that the learned potential PET-MAD relaxed and DFT didn't. The potential was trained on r²SCAN.", "An element's sites are numbered in the order in which the structure lists them.", "The search follows a limited number of forms and hops, and can miss a lower path.", "Fixed settings of the search for hops, unless a run says otherwise: BFGS relaxes the defect's forms to 0.015 eV/Å or for 150 steps, whichever comes first. Each hop is first relaxed halfway along, in up to 5 of the roomiest ways past the atoms in between. Only hops that may bear on a barrier, and a few more, get a band, by one of those ways. Another way gets one only if its middle lies below that band's top, so a lower way can be missed. A band starts with 5 to 9 images between its ends, and has springs of 1 eV/Å² and the improved tangent. FIRE moves it to 0.3 eV/Å or for 25 steps, and then, with its top image climbing and looser limits for the others, to 0.04 eV/Å or for 80 steps. A band that passes a resting place is split there. A top image that hasn't settled is then moved on its own, by BFGS. A hop is given up if its ends relax to other places, if over 0.12 eV/Å is left on its top image, or if an atom jumps over 2.2 Å between images. In a larger cell BFGS relaxes each form and saddle to 0.01 eV/Å or for 110 steps, with a saddle kept from moving along its unstable mode, or along its band if none is found. It counts as lost there if its fastest atom's distance to one of its 4 nearest neighbours changes by over 0.3 Å. Any band still running 120 minutes into the search is stopped, and so is any relaxation at 180 minutes.", "Fixed settings of the denser bands in PET-MAD: up to 12 hops that still have no saddle, and may decide the easiest path or the barrier that was asked for, get such bands from two starts, and keep the lower. Those have 7 to 35 images between their ends, whatever number the run has set, and springs of 5 eV/Å². FIRE moves them whole for up to 250 steps, and only then do their top images climb, by BFGS. They are given up 220 minutes into the search, and in this potential the search's other two limits on time are 180 minutes longer than usual.", "Fixed settings of DFT's correction of a hop: it takes up to 10 quasi-Newton steps, which start from the potential's force constants and move no atom over 0.2 Å. They end once the next is predicted to change the energy by under 0.02 eV, or 0.06 after the last that is allowed, and that change is added. A saddle whose first forces reach 0.15 eV/Å (rms) is also tested by a step off it, if any step is left.", "The values leave out spin–orbit coupling."], "caution": "Some of these results are doubtful; see the notes after them.", "structure": {"cell": {"a": 10.37, "b": 3.117, "c": 5.326, "beta": 101.69}, "sites": [["Ti", "4i", 0.1375, 0, 0.3663], ["Ta", "4i", 0.377, 0, 0.1182], ["C", "2a", 0, 0, 0], ["C", "4i", 0.2496, 0, 0.7477]], "relaxed_in": "r²SCAN", "starting_structure": "a calculated one from the Alexandria database"}, "values": {"barrier_in_all_three_directions_eV": 4.53, "hops_calculated_in_DFT": [{"between": "C1 and C2", "length_Å": 3.09, "direction": "along ⟨121⟩", "saddle_above_the_lowest_form_eV": 4.23}, {"between": "C1 and C2", "length_Å": 4.29, "direction": "in the ac plane", "saddle_above_the_lowest_form_eV": 4.53}, {"between": "C2 and C2", "length_Å": 3.11, "direction": "along ⟨011⟩", "saddle_above_the_lowest_form_eV": 4.87}, {"between": "C2 and C2", "length_Å": 3.07, "direction": "along ⟨011⟩", "saddle_above_the_lowest_form_eV": 4.98}], "neighbours_of_the_moving_atom": {"at_the_limiting_saddle": "2 Ti at 1.86 to 2.01 Å and 2 Ta at 2.11 Å", "nearest_other_atom_there": "C at 2.41 Å", "nearest_Ti_there_had_they_not_moved": "1.75 to 2.02 Å", "nearest_Ti_when_it_is_on_its_lattice_site": "3 at 2.12 Å"}, "by_the_learned_potential_alone": {"barrier_in_all_three_directions_without_size_correction_eV": 4.04, "energies_along_the_limiting_hop_without_size_correction_eV": [0.0, 1.59, 3.61, 4.04, 3.4, 0.87, 3.9, 3.68, 2.45, 0.81, 0.6], "limiting_hop_bows_by_Å": 2.2}}, "ground_state": {"method": "r²SCAN", "program": "dft", "energy_above_hull_meV_per_atom": 21, "magnetic_order": "none"}, "notes_on_the_results": {"notes": ["As the potential relaxes it in this supercell, without DFT, the vacancy is lowest at C1. It is 0.60 eV higher at C2.", "The path also needs 1 other kind of hop, with a lower saddle, which this calculation left to the potential. As the potential relaxes it, the path of the 4.53 eV hop bows 2.2 Å, so there may be other ways between its ends, which weren't followed.", "The barrier isn't corrected for the strain between the defect and its periodic copies, which is often worth 0.1 eV. The potential's correction, from a cell of 315 atoms (16.0 Å), wasn't applied, since not every form and saddle could be followed into that cell.", "In the potential, and before any correction for the cell's size, the limiting hop has a resting place on the way, 3.17 eV below the saddle.", "On the potential's vacancy and saddle, r²SCAN found forces of 0.19 eV/Å (rms). Relaxing them in r²SCAN moved atoms by up to 0.19 Å. That took 1 step for the vacancy and 4 steps for the saddle.", "Of 8 candidate hops, the potential has a finished band for each. With no correction for the cell's size, it has the limiting hop's top at 4.04 eV. The lowest hops that this calculation left to the potential are one from C1 to C2, of 3.15 Å along [1 0 −1], with its top at 3.17 eV; one from C1 to C1, of 3.12 Å along b, at 3.90 eV; one from C1 to C2, of 4.43 Å, at 4.11 eV by a path that bows 2.1 Å.", "The easiest path, which crosses the crystal in the ab plane, takes 4.23 eV, by a calculation that rests partly on structures which only the potential relaxed.", "The saddle that limits the potential's easiest path in the larger cell lies there at 3.61 eV, against 3.90 eV in the supercell, so the cell's size may matter more than usual. The potential's own barrier is rough, as any over 3 eV is, since a potential learns few cells that are so squeezed.", "In the supercell the potential has 3.90 eV for the saddle that limits its own easiest path, and on the same structures, with no atom moved, a second potential, PET-OMat, has 4.20 eV."]}, "run_times": {"this_property": ["The learned potential PET-MAD, relaxations and nudged elastic bands for a vacancy's hops, then single points of the smaller cell in PET-OMat (62 atoms, at least 8 paths, minima and saddles relaxed again with 314 atoms): 32 min on 16 vCPUs (AMD EPYC).", "The learned potential PET-MAD, finite-difference Hessian to precondition DFT's steps, 5 runs (62 atoms): 45 to 72 s each on 4 vCPUs (AMD EPYC), summing to 5.3 min.", "r²SCAN single point, 17 runs (62 atoms, 72 k-points): 26 s to 1.7 min each on 16 vCPUs (AMD EPYC), summing to 23 min.", "Together these used 15 vCPU-hours."]}}